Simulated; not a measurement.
{"material": "amorphous SiO₂/largely crystalline HfO₂ with an oxide layer of 50% Sc and 50% W", "family": "dipole layers between amorphous silica and largely crystalline hafnia", "design": {"dopant": "W", "codopant": "Sc", "share": 50}, "added_cations_1e14_per_cm2": {"Sc": 3.63, "W": 3.63}, "method": "Learned potentials made this structure. NEP89 quenched the two films, and PET-MAD relaxed them, and then, with every mass set to 25 u, melted the middle of the stack at 5000 K, held it at 3200 K for 4.5 ps, cooled it to 1400 K in 9 ps and then to 100 K, and relaxed it. r²SCAN at 500 eV (PAW, Γ point, dipole correction) then relaxed it for up to 12 steps, towards 0.12 eV/Å. Atoms tagged 0 stayed where the potentials put them, and those tagged 2 moved as one body. The undoped stacks' and crystalline oxides' values were calculated beforehand in the DFT code, with the same PAW files. A threshold shift is the vacuum step of a blank, which is the same stack with a layer of HfO₂, less this stack's.", "check_against_measurements": "This method missed its check: for six elements, differences between mean shifts were 0.32 V off, where 0.25 was allowed and predicting no change gives 0.44. That supports a large change's direction, and not its size. The other quantities are unchecked. Measured with Sc alone, in other stacks: −0.05 V for a whole film of its oxide, with fixed charge taken out (Adachi et al., ECS Transactions 11(4), 157, 2007). No measured shift was compared for W.", "limits": "There is no silicon channel, gate metal or fixed charge, and the layer was put at the interface by hand. The potentials have no explicit long-range electrostatics. PET-MAD's energies favour large dipoles more than r²SCAN's do, so it probably exaggerates differences between layers. The slab's free faces can set its gap. The melt's height is fixed by an assumed volume for each oxide, which the added thickness mostly repeats.", "note": "This is one small glass. Its step scatters from glass to glass by 0.6 to 1.2 V, depending on the layer, so only the mean of many is a prediction. A state's shares are as the DFT code divides it among the atoms, and another division would give other shares.", "zero_of_the_shifts": "The blank only adds HfO₂ to HfO₂, which should shift nothing, yet its vacuum step lies 0.26 ± 0.05 V from that of the stack with no layer, for an unknown cause. So the zero of these shifts is unsure by about that much, and those from the blank were mostly more negative than the measured ones. This layer's mean shift is negative from the blank and positive from the stack with no layer, so the calculation doesn't show which way it moves a threshold.", "threshold_shift_of_all_cells_V": {"mean": -0.121, "standard_error": 0.074, "cells": 128, "mean_from_the_stack_with_no_layer": 0.144}, "r2SCAN": {"vacuum_step_hafnia_less_silica_eV": -1.871, "slab_gap_eV": 3.342, "highest_filled_state_shares": {"O": 0.93, "Si": 0.0, "Hf": 0.05, "W": 0.01, "Sc": 0.01}, "lowest_empty_state_shares": {"O": 0.4, "Si": 0.0, "Hf": 0.08, "W": 0.45, "Sc": 0.08}, "threshold_shift_V": 0.483, "largest_force_left_eV_per_angstrom": 0.099, "dopants": {"Sc": {"effective_coordination_number": 5.0, "oxygen_bond_angstrom": 2.082, "share_of_its_oxygens_on_Si": 0.19, "share_of_its_oxygens_on_Hf": 0.57}, "W": {"effective_coordination_number": 4.35, "oxygen_bond_angstrom": 1.828, "share_of_its_oxygens_on_Si": 0.26, "share_of_its_oxygens_on_Hf": 0.42}}, "Si_O_Si_bridges": 44, "oxygens_on_one_Si": 9, "O_O_bonds": 0}, "structure_from_the_learned_potentials": {"cell_angstrom": [10.5, 10.5, 30.0], "elements": "O O O Si O O Si Si O O O O O O Si O O Si Si O O O Si O O Si Si Si Si O O O Si Si O O O O O O O O O Si O Si O O O O O O Si Si Si O Si O Si O Si O O Si O Si Si O O O O O O O Hf O O O Hf O O O Hf O O O O Hf Hf Hf O Hf Hf Hf O Hf Hf O Hf O Hf Hf O O O Hf Hf O O O O O Hf O O O Hf O O O Hf Hf O Hf O Hf Hf O O O O O O O O O Hf O O O O O O O O W O W O O O O O O O O O W O Sc Sc O W O Sc O O O O Sc", "tags": "00101011101100111000011000001111010101111000110011001100011111110000110021212221121112122211212111211121221221111212221222212111111222112222121211111111111111111111111111", "positions_angstrom": [[1.993, 1.491, 8.992], [4.124, 2.274, 7.596], [5.478, 1.244, 15.069], [9.264, 4.665, 6.071], [8.586, 8.772, 10.003], [5.684, 2.677, 5.564], [4.71, 9.89, 9.64], [3.858, 4.106, 11.243], [8.214, 0.807, 10.423], [8.797, 4.752, 7.626], [7.174, 9.601, 11.954], [0.852, 5.844, 9.99], [2.145, 7.383, 8.056], [10.11, 0.345, 8.748], [6.6, 5.4, 10.864], [10.4, 8.429, 14.078], [3.582, 3.571, 9.755], [0.971, 0.713, 7.985], [4.201, 2.12, 5.99], [4.209, 0.537, 5.628], [8.827, 8.846, 6.081], [4.42, 2.848, 12.095], [8.724, 10.25, 9.316], [0.707, 1.694, 6.702], [6.186, 9.282, 6.06], [2.077, 8.446, 6.823], [9.853, 7.606, 6.391], [4.667, 9.713, 6.448], [4.913, 1.284, 11.969], [0.941, 0.104, 11.384], [7.562, 4.497, 11.844], [6.78, 4.828, 9.333], [0.854, 7.152, 9.02], [8.845, 3.522, 11.454], [7.365, 2.613, 7.695], [5.028, 5.239, 11.254], [4.688, 10.034, 8.037], [3.262, 9.419, 10.201], [0.684, 6.337, 12.71], [0.891, 8.389, 10.063], [3.927, 0.402, 12.84], [10.065, 7.369, 8.017], [2.804, 2.816, 5.417], [7.881, 3.848, 8.612], [5.024, 0.797, 10.412], [7.914, 0.638, 12.023], [1.689, 9.894, 7.428], [1.978, 3.761, 7.694], [10.316, 4.133, 11.728], [7.1, 6.913, 11.12], [3.549, 8.567, 6.148], [7.71, 10.076, 8.084], [1.869, 9.296, 10.961], [0.953, 5.267, 11.532], [2.926, 2.761, 8.562], [8.186, 3.61, 5.398], [1.425, 3.113, 6.308], [5.814, 8.758, 9.933], [8.74, 5.298, 15.851], [8.069, 1.261, 15.215], [7.17, 8.498, 10.794], [8.59, 2.277, 12.458], [6.458, 1.374, 12.582], [0.2, 6.815, 14.176], [9.304, 6.249, 5.654], [7.235, 2.443, 6.072], [7.643, 9.903, 6.474], [7.726, 0.898, 5.782], [8.779, 3.3, 9.844], [2.452, 4.688, 11.787], [0.268, 4.088, 5.738], [0.856, 7.983, 5.839], [8.333, 4.79, 24.549], [1.474, 0.091, 19.607], [1.789, 3.038, 24.173], [4.136, 9.884, 18.748], [8.331, 1.291, 24.545], [0.317, 10.039, 22.788], [9.704, 8.288, 23.075], [8.902, 2.651, 18.86], [5.661, 4.339, 15.161], [0.315, 3.04, 22.786], [7.327, 8.431, 17.995], [6.698, 9.226, 14.329], [0.596, 1.941, 17.439], [3.04, 10.046, 22.59], [1.572, 8.245, 17.683], [1.789, 10.039, 24.176], [1.79, 6.537, 24.169], [7.04, 6.538, 24.177], [9.582, 1.301, 21.051], [8.788, 6.494, 20.285], [4.456, 8.29, 23.072], [1.076, 6.219, 17.375], [3.084, 8.29, 24.542], [3.809, 8.46, 17.272], [5.438, 6.356, 19.718], [9.506, 8.439, 20.91], [7.036, 3.038, 24.174], [6.845, 9.919, 19.187], [8.3, 10.278, 20.544], [7.769, 3.249, 20.43], [0.641, 1.289, 24.602], [9.822, 5.364, 17.053], [3.084, 4.788, 24.54], [9.703, 1.289, 23.074], [3.146, 9.861, 20.473], [5.892, 8.292, 24.602], [5.565, 3.037, 22.784], [5.664, 7.281, 17.918], [7.02, 1.292, 20.705], [1.195, 6.564, 15.415], [5.609, 1.11, 19.098], [3.042, 6.54, 22.586], [7.139, 5.169, 19.936], [5.568, 6.54, 22.787], [4.451, 1.288, 23.074], [0.642, 4.791, 24.599], [4.257, 8.019, 20.902], [8.291, 10.039, 22.591], [7.039, 10.039, 24.174], [9.701, 4.789, 23.074], [8.334, 8.289, 24.547], [2.44, 6.591, 20.539], [0.643, 8.286, 24.6], [0.355, 8.808, 19.193], [8.74, 1.343, 17.246], [1.692, 8.412, 20.73], [5.734, 9.414, 16.806], [1.835, 3.074, 19.525], [6.827, 1.525, 17.556], [8.29, 6.539, 22.591], [0.318, 6.538, 22.78], [5.891, 4.788, 24.599], [3.802, 2.132, 18.287], [9.379, 4.679, 20.973], [4.454, 4.788, 23.07], [5.89, 1.288, 24.6], [3.037, 3.034, 22.587], [3.082, 1.29, 24.55], [4.09, 5.074, 20.844], [8.287, 3.042, 22.59], [0.636, 6.418, 19.518], [5.57, 10.04, 22.781], [5.719, 3.037, 19.789], [2.273, 2.743, 17.458], [7.386, 6.193, 16.351], [6.664, 10.394, 15.546], [7.05, 7.592, 20.029], [8.215, 9.844, 16.707], [9.257, 0.028, 12.882], [2.78, 2.264, 15.834], [9.156, 7.666, 18.471], [9.292, 6.065, 14.531], [4.235, 6.734, 15.935], [9.526, 10.479, 18.818], [1.88, 8.754, 12.505], [0.457, 9.937, 13.132], [5.17, 4.835, 17.921], [7.031, 2.758, 14.328], [3.72, 3.098, 20.325], [8.289, 3.795, 15.513], [5.556, 5.615, 16.396], [3.286, 9.566, 15.804], [3.372, 0.621, 14.705], [3.352, 6.739, 18.806], [1.24, 0.512, 14.254], [4.163, 1.134, 20.871], [2.199, 4.525, 17.263], [0.298, 1.776, 19.555]]}, "structure_after_r2SCAN": {"cell_angstrom": [10.5, 10.5, 30.0], "elements": "O O O Si O O Si Si O O O O O O Si O O Si Si O O O Si O O Si Si Si Si O O O Si Si O O O O O O O O O Si O Si O O O O O O Si Si Si O Si O Si O Si O O Si O Si Si O O O O O O O Hf O O O Hf O O O Hf O O O O Hf Hf Hf O Hf Hf Hf O Hf Hf O Hf O Hf Hf O O O Hf Hf O O O O O Hf O O O Hf O O O Hf Hf O Hf O Hf Hf O O O O O O O O O Hf O O O O O O O O W O W O O O O O O O O O W O Sc Sc O W O Sc O O O O Sc", "tags": "00101011101100111000011000001111010101111000110011001100011111110000110021212221121112122211212111211121221221111212221222212111111222112222121211111111111111111111111111", "positions_angstrom": [[1.993, 1.491, 8.992], [4.124, 2.274, 7.596], [5.519, 0.762, 15.073], [9.264, 4.665, 6.071], [8.592, 8.752, 10.0], [5.684, 2.677, 5.564], [4.728, 9.857, 9.63], [3.876, 4.053, 11.257], [8.205, 0.782, 10.405], [8.797, 4.752, 7.626], [7.15, 9.577, 11.927], [0.862, 5.846, 10.002], [2.145, 7.383, 8.056], [10.11, 0.345, 8.748], [6.626, 5.362, 10.88], [10.468, 8.315, 14.125], [3.592, 3.554, 9.76], [0.971, 0.713, 7.985], [4.201, 2.12, 5.99], [4.209, 0.537, 5.628], [8.827, 8.846, 6.081], [4.392, 2.767, 12.096], [8.73, 10.23, 9.307], [0.707, 1.694, 6.702], [6.186, 9.282, 6.06], [2.077, 8.446, 6.823], [9.853, 7.606, 6.391], [4.667, 9.713, 6.448], [4.921, 1.224, 11.954], [0.986, 0.062, 11.43], [7.626, 4.476, 11.824], [6.785, 4.822, 9.336], [0.854, 7.152, 9.02], [8.869, 3.466, 11.439], [7.365, 2.613, 7.695], [5.066, 5.16, 11.294], [4.688, 10.034, 8.037], [3.285, 9.384, 10.2], [0.65, 6.246, 12.714], [0.886, 8.399, 10.048], [3.956, 0.28, 12.784], [10.065, 7.369, 8.017], [2.804, 2.816, 5.417], [7.881, 3.848, 8.612], [5.059, 0.761, 10.396], [7.927, 0.586, 11.996], [1.689, 9.894, 7.428], [1.978, 3.761, 7.694], [10.36, 4.041, 11.691], [7.096, 6.886, 11.13], [3.549, 8.567, 6.148], [7.71, 10.076, 8.084], [1.893, 9.263, 10.957], [0.967, 5.208, 11.52], [2.926, 2.761, 8.562], [8.186, 3.61, 5.398], [1.425, 3.113, 6.308], [5.825, 8.712, 9.898], [8.77, 5.076, 15.792], [8.13, 0.921, 15.284], [7.169, 8.462, 10.776], [8.605, 2.205, 12.438], [6.464, 1.318, 12.591], [0.212, 6.689, 14.201], [9.304, 6.249, 5.654], [7.235, 2.443, 6.072], [7.643, 9.903, 6.474], [7.726, 0.898, 5.782], [8.782, 3.267, 9.828], [2.476, 4.662, 11.793], [0.268, 4.088, 5.738], [0.856, 7.983, 5.839], [8.372, 4.255, 24.535], [1.528, -0.394, 19.657], [1.827, 2.502, 24.159], [4.192, 9.397, 18.725], [8.369, 0.756, 24.53], [0.356, 9.504, 22.774], [9.742, 7.753, 23.06], [8.944, 2.147, 18.869], [5.692, 3.929, 15.229], [0.354, 2.505, 22.772], [7.367, 7.898, 17.917], [6.886, 8.874, 14.253], [0.66, 1.44, 17.451], [3.079, 9.51, 22.576], [1.65, 7.818, 17.706], [1.828, 9.504, 24.161], [1.828, 6.002, 24.155], [7.079, 6.003, 24.163], [9.619, 0.76, 21.045], [8.838, 5.977, 20.252], [4.494, 7.755, 23.057], [1.136, 5.792, 17.332], [3.122, 7.755, 24.527], [3.814, 8.037, 17.21], [5.452, 5.891, 19.747], [9.557, 7.909, 20.911], [7.075, 2.503, 24.16], [6.91, 9.401, 19.127], [8.326, 9.746, 20.521], [7.795, 2.738, 20.435], [0.679, 0.754, 24.587], [9.852, 5.012, 16.993], [3.122, 4.253, 24.525], [9.742, 0.754, 23.06], [3.202, 9.342, 20.456], [5.931, 7.757, 24.587], [5.604, 2.502, 22.769], [5.625, 6.831, 17.946], [7.063, 0.763, 20.691], [1.209, 6.31, 15.412], [5.664, 0.583, 19.07], [3.081, 6.005, 22.571], [7.158, 4.671, 20.016], [5.606, 6.005, 22.773], [4.489, 0.753, 23.06], [0.681, 4.256, 24.585], [4.335, 7.484, 20.886], [8.33, 9.504, 22.576], [7.077, 9.504, 24.159], [9.74, 4.254, 23.06], [8.372, 7.754, 24.533], [2.435, 6.035, 20.522], [0.681, 7.751, 24.586], [0.407, 8.326, 19.208], [8.819, 0.814, 17.285], [1.762, 7.879, 20.716], [5.803, 8.883, 16.695], [1.889, 2.595, 19.512], [6.878, 1.002, 17.54], [8.329, 6.004, 22.577], [0.356, 6.003, 22.765], [5.93, 4.253, 24.584], [3.85, 1.651, 18.295], [9.439, 4.156, 20.955], [4.493, 4.253, 23.055], [5.928, 0.753, 24.586], [3.075, 2.499, 22.572], [3.121, 0.755, 24.535], [4.132, 4.548, 20.842], [8.326, 2.507, 22.575], [0.634, 5.932, 19.478], [5.608, 9.505, 22.767], [5.778, 2.513, 19.769], [2.315, 2.281, 17.466], [7.384, 5.868, 16.404], [6.753, 9.97, 15.532], [7.122, 7.088, 19.962], [8.284, 9.365, 16.687], [9.266, -0.068, 12.852], [2.873, 1.839, 15.854], [9.217, 7.24, 18.444], [9.274, 6.017, 14.578], [4.18, 6.255, 15.984], [9.599, 10.002, 18.827], [1.892, 8.662, 12.482], [0.459, 9.822, 13.134], [5.201, 4.375, 17.959], [7.097, 2.445, 14.386], [3.793, 2.576, 20.304], [8.353, 3.62, 15.3], [5.555, 5.205, 16.457], [3.324, 9.171, 15.768], [3.436, 0.247, 14.664], [3.33, 6.204, 18.815], [1.266, 0.338, 14.292], [4.216, 0.608, 20.87], [2.187, 4.059, 17.239], [0.346, 1.292, 19.581]]}, "run_times": ["melt and quench of 2 cells with the learned potential PET-MAD, 64 runs (170 atoms): 4,254 to 5,451 s each on 4 vCPUs (AMD EPYC).", "r²SCAN relaxation, 128 runs (170 atoms): 150 to 1,060 s each on 16 vCPUs (AMD EPYC, Intel Xeon).", "HSE06 single point, 4 runs (170 atoms): 448 to 1,343 s each on 16 vCPUs (AMD EPYC, Intel Xeon)."]}